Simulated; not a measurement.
{"formula": "Mn2Co5GeB2", "space_group": "P4/mbm", "property": "orbital make-up of the electronic states", "method": {"name": "r²SCAN, with Löwdin's projections of the states", "program": "our DFT code", "known_error": "In our tests on 61 crystals, our DFT code and VASP agreed within 0.05 eV on a centre and 1 point on a share nine times in ten, but another choice of orbitals often changes a share by 10 to 60% of itself, and typically moves a centre by 0.1 eV, or by 0.3 for an early metal's d and 0.7 for a metal's p."}, "notes": ["Our DFT code projects the states on free atoms' orbitals, made orthogonal by Löwdin's method, and our own script averages over energy, so counts and shares are approximate.", "A shell's centre is the mean energy of the middle 80% of its filled states, over all its element's atoms, and its marks are the means around their 10% and 90% points. Its count includes its share of the bonds, so a formally empty shell has one too.", "Energies are from the Fermi level, and states are counted down to −12 eV, or −17 for Ge 4s, Ge 4p and B 2p. A shell may have gaps between its marks, so its centre is a mean and needn't be a level. Weight in a distant band can pull a mark far out, and the centre too.", "Densities of states are of both spins, and are converged to about 5%, except beside narrow peaks and in dips. Those at the Fermi level are averaged over about 0.1 eV, so beside a steep edge they take in its tail.", "The rest of the states lies in shells that aren't named, such as most elements' outer s, or in no orbital, as between the atoms. Most metals' empty p shells aren't projected on, so their neighbours' counts and shares take in part of that weight.", "The remaining notes are on the crystal's structure and ground state.", "r²SCAN puts the magnetic metals Cr, Fe and Co too low in energy beside many of their compounds, so one that has been made can seem unstable, most of all where that element is among its competing phases.", "r²SCAN can give a metal moments that are too large, or that the real one lacks, and can choose the wrong order."], "structure": {"cell": {"a": 8.479, "c": 2.825}, "sites": [["Mn", "4g", 0.1755, 0.6755, 0], ["Co", "2c", 0, 0.5, 0.5], ["Co", "8j", 0.0694, 0.2167, 0.5], ["Ge", "2a", 0, 0, 0], ["B", "4g", 0.3768, 0.8768, 0]], "relaxed_in": "r²SCAN", "starting_structure": "a calculated one from the Alexandria database"}, "values": {"filled_shells": {"Mn 3d": {"electrons_per_atom": 5.6, "centre_eV": -2.4, "lower_mark_eV": -4.5, "upper_mark_eV": -0.7}, "Co 3d": {"electrons_per_atom": 7.9, "centre_eV": -2.0, "lower_mark_eV": -4.5, "upper_mark_eV": -0.5}, "Ge 4s": {"electrons_per_atom": 1.4, "centre_eV": -9.89, "lower_mark_eV": -12.2, "upper_mark_eV": -5.1}, "Ge 4p": {"electrons_per_atom": 3.0, "centre_eV": -4.63, "lower_mark_eV": -8.1, "upper_mark_eV": -2.0}, "B 2p": {"electrons_per_atom": 2.7, "centre_eV": -4.56, "lower_mark_eV": -7.0, "upper_mark_eV": -2.2}}, "states_at_the_fermi_level_per_eV_per_atom": 0.46, "mean_states_per_eV_per_atom_in_ranges_from_the_fermi_level": {"−1.5 to 0 eV": 1.47, "−0.3 to 0 eV": 0.61, "0 to 0.3 eV": 0.35, "0 to 1.5 eV": 0.33}, "shares_at_the_fermi_level_percent": {"Co 3d": 65, "Mn 3d": 14, "B 2p": 6, "Ge 4p": 4, "the rest": 11}, "states_at_the_fermi_level_per_eV_per_atom_of_its_element": {"Mn 3d": 0.31, "Co 3d": 0.6, "Ge 4s": 0.02, "Ge 4p": 0.2, "B 2p": 0.13}}, "ground_state": {"method": "r²SCAN", "program": "our DFT code", "energy_above_hull_meV_per_atom": 21, "magnetic_order": "ferromagnetic"}, "notes_on_the_results": {"notes": ["Within 1.5 eV of the Fermi level the density of states, per eV and atom and averaged over about 0.1 eV, is highest (2.08) at −1.25 eV. It stays above half of that from −2.03 to −0.33 eV, which reaches beyond those 1.5 eV. Within 1.5 eV of the Fermi level it is lowest (0.17) at +0.70 eV."]}, "run_times": {"this_property": ["Our DFT code, r²SCAN single point with density of states (20 atoms, 325 k-points, 1,472-point k-mesh for the density of states, spin-polarised): 84 s on 16 vCPUs (AMD EPYC)."]}}